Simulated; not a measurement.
{"formula": "Ba4AgGe3", "space_group": "Pmm2", "property": "orbital make-up of the electronic states", "method": {"name": "r²SCAN, with Löwdin's projections of the states", "program": "our DFT code", "known_error": "In our tests on 61 crystals, our DFT code and VASP agreed within 0.05 eV on a centre and 1 point on a share nine times in ten, but another choice of orbitals often changes a share by 10 to 60% of itself, and typically moves a centre by 0.1 eV, or by 0.3 for an early metal's d and 0.7 for a metal's p."}, "notes": ["Our DFT code projects the states on free atoms' orbitals, made orthogonal by Löwdin's method, and our own script averages over energy, so counts and shares are approximate.", "A shell's centre is the mean energy of the middle 80% of its filled states, over all its element's atoms, and its marks are the means around their 10% and 90% points. Its count includes its share of the bonds, so a formally empty shell has one too.", "Energies are from the Fermi level, and states are counted down to −12 eV, or −17 for Ba 5p, Ge 4s and Ge 4p. A shell may have gaps between its marks, so its centre is a mean and needn't be a level. Weight in a distant band can pull a mark far out, and the centre too.", "Densities of states are of both spins, and are converged to about 5%, except beside narrow peaks and in dips. Those at the Fermi level are averaged over about 0.1 eV, so beside a steep edge they take in its tail.", "The rest of the states lies in shells that aren't named, such as most elements' outer s, or in no orbital, as between the atoms. Most metals' empty p shells aren't projected on, so their neighbours' counts and shares take in part of that weight.", "The empty d shell of Ba is projected on for the shares, and not for the counts.", "The d shell of Ba is wide enough to take in part of the neighbours' states, so its weight at the Fermi level can be too high.", "These states are calculated without spin–orbit coupling, which would split Ba 5p."], "caution": "The crystal's structure or ground state is in some doubt; see the notes after the results.", "values": {"filled_shells": {"Ba 5p": {"electrons_per_atom": 6.0, "centre_eV": -14.11, "lower_mark_eV": -14.4, "upper_mark_eV": -13.8}, "Ag 4d": {"electrons_per_atom": 9.8, "centre_eV": -4.93, "lower_mark_eV": -5.1, "upper_mark_eV": -4.6}, "Ge 4s": {"electrons_per_atom": 1.7, "centre_eV": -7.88, "lower_mark_eV": -9.4, "upper_mark_eV": -4.8}, "Ge 4p": {"electrons_per_atom": 3.7, "centre_eV": -1.64, "lower_mark_eV": -5.2, "upper_mark_eV": -0.5}}, "states_at_the_fermi_level_per_eV_per_atom": 0.36, "mean_states_per_eV_per_atom_in_ranges_from_the_fermi_level": {"−1.5 to 0 eV": 0.66, "−0.3 to 0 eV": 0.47, "0 to 0.3 eV": 0.44, "0 to 1.5 eV": 0.76}, "shares_at_the_fermi_level_percent": {"Ba 5d": 47, "Ge 4p": 32, "Ge 4s": 2, "Ag 4d": 2, "the rest": 17}, "states_at_the_fermi_level_per_eV_per_atom_of_its_element": {"Ba 5d": 0.34, "Ag 4d": 0.055, "Ge 4s": 0.021, "Ge 4p": 0.31}}, "structure": {"cell": {"a": 4.553, "b": 4.99, "c": 12.104}, "sites": [["Ba", "1a", 0, 0, 0], ["Ba", "1b", 0, 0.5, 0.487], ["Ba", "1c", 0.5, 0, 0.2685], ["Ba", "1d", 0.5, 0.5, 0.7663], ["Ag", "1a", 0, 0, 0.6807], ["Ge", "1b", 0, 0.5, 0.1947], ["Ge", "1c", 0.5, 0, 0.5678], ["Ge", "1d", 0.5, 0.5, 0.0687]], "relaxed_in": "r²SCAN", "starting_structure": "a calculated one from the Alexandria database"}, "ground_state": {"method": "r²SCAN", "program": "our DFT code", "energy_above_hull_meV_per_atom": 66, "magnetic_order": "ferromagnetic", "kind_of_order_is_decided_in_this_method": false}, "notes_on_the_results": {"notes": ["Within 1.5 eV of the Fermi level the density of states, per eV and atom and averaged over about 0.1 eV, is highest (1.03) at +1.10 eV. Within 1.5 eV of the Fermi level it is lowest (0.36) at the Fermi level.", "The remaining notes are on the crystal's structure and ground state.", "The magnetic order is undecided, since no order with opposed spins was tried. DFT often gives a metal weak moments that the real one lacks, so this one's may not be real."]}, "run_times": {"this_property": ["Our DFT code, r²SCAN single point with density of states, 2 runs (8 atoms, 168 k-points, 1,170-point k-mesh for the density of states, spin-polarised): 98 s to 1.9 min each on 16 vCPUs (AMD EPYC).", "Of these, the runs added for the analysis of the shells (methods run: r²SCAN) used 26 vCPU-minutes.", "Of these, the runs added for the analysis of the Fermi level (methods run: r²SCAN) used 30 vCPU-minutes.", "A calculation may also rest on runs that weren't added for it."]}}